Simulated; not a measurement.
{"formula": "BaCaPt2Sn4", "space_group": "Amm2", "property": "relaxed structure and formation energy", "method": {"name": "r²SCAN", "program": "our DFT code", "known_error": "On alloys and other crystals with few anions or none in our tests, it missed measured formation enthalpies by 0.05 eV per atom and volumes by 1.5% on average. Its competing phases and elements may have used any of our builds. Put on one zero, their energies agreed within 0.13 meV per atom in nine of ten, but about one magnetic run in fifty ended in another state."}, "notes": ["A learned potential took the relaxation's first steps, and DFT finished it. No distortion of lower symmetry was looked for, except any that an order of spins or orbitals brings, so the crystal may be unstable against one.", "The values with spin–orbit coupling rest on a further run, with no atom moved. All the others leave it out. In our tests on six compounds, our DFT code and VASP differed by 0.01 eV per atom on average in the coupling's effect on the formation energy.", "The hull is built from a list of measured and predicted phases of these elements, in the same method. Most of those were relaxed by a learned potential and then loosely by DFT, which in a few left the potential's cell as it was.", "In our tests the cohesive energies of 22 transition metals missed by 0.4 eV per atom on average, and a compound carries its elements' errors in proportion.", "The states at the Fermi level are averaged over about 0.1 eV.", "A label such as Pt1 counts that element's sites, in the structure's order.", "The formation energy is relative to bcc Ba, fcc Ca, fcc Pt and grey Sn.", "Our list of phases has no other structure of this formula, so none was compared.", "r²SCAN puts grey tin, the reference for Sn, about 0.1 eV per atom too far below white tin, the metal (against the real difference in Mehl et al., arXiv:2010.07168). So a metal's formation energy can be about 0.1 eV too high for each Sn atom, as our fit to measured intermetallics also finds, with a wide scatter. That changes its energy above the hull only where elemental Sn is a competing phase."], "values": {"formation_energy_eV_per_atom": -0.756, "energy_above_hull_meV_per_atom": 78, "cohesive_energy_eV_per_atom": 4.32, "band_gap_eV": 0.0, "states_at_fermi_level_per_eV_per_atom": 0.34, "unenhanced_sommerfeld_coefficient_mJ_per_K2_per_mol_of_atoms": 0.8, "density_g_per_cm3": 8.48, "volume_Å3_per_atom": 25.52, "magnetic_order": "none", "formation_energy_with_spin_orbit_eV_per_atom": -0.741, "band_gap_with_spin_orbit_eV": 0.0, "states_at_fermi_level_with_spin_orbit_per_eV_per_atom": 0.34, "dimensions_of_bonding": 3, "is_polar": true, "nearest_neighbours_Å": {"Pt–Sn": 2.75, "Ba–Pt": 3.27, "Ca–Pt": 3.27}, "neighbours": {"Ba": "3 Pt (1 at 3.27 and 2 at 3.55 Å), 10 Sn (4 at 3.40, 4 at 3.75 and 2 at 3.82 Å) and 2 Ca at 4.10 Å", "Ca": "3 Pt (1 at 3.27 and 2 at 3.55 Å), 10 Sn (4 at 3.33, 2 at 3.72 and 4 at 3.77 Å) and 2 Ba at 4.10 Å", "Pt1": "6 Sn at 2.81 Å and 3 Ba (1 at 3.27 and 2 at 3.55 Å)", "Pt2": "6 Sn (4 at 2.75 and 2 at 2.80 Å) and 3 Ca (1 at 3.27 and 2 at 3.55 Å)", "Sn1": "3 Pt (1 at 2.80 and 2 at 2.81 Å), 3 Sn (1 at 3.17 and 2 at 3.27 Å), 2 Ca at 3.33 Å and 3 Ba (2 at 3.75 and 1 at 3.82 Å)", "Sn2": "3 Pt (2 at 2.75 and 1 at 2.81 Å), 3 Sn (1 at 3.03 and 2 at 3.27 Å), 2 Ba at 3.40 Å and 3 Ca (1 at 3.72 and 2 at 3.77 Å)"}, "lowest_mixture_of_other_formulas": [{"formula": "BaPtSn3", "space_group": "I4mm", "share_of_atoms": 0.625, "formation_energy_eV_per_atom": -0.734, "structure_is_from": "the Materials Project"}, {"formula": "CaPtSn", "space_group": "Pnma", "share_of_atoms": 0.375, "formation_energy_eV_per_atom": -1.0, "structure_is_from": "the Materials Project"}], "energy_above_that_mixture_meV_per_atom": 78}, "structure": {"cell": {"a": 7.636, "b": 4.419, "c": 12.102}, "sites": [["Ba", "2a", 0, 0, 0], ["Ca", "2b", 0.5, 0, 0.1226], ["Pt", "2a", 0, 0, 0.2701], ["Pt", "2b", 0.5, 0, 0.8522], ["Sn", "4c", 0.2077, 0, 0.7131], ["Sn", "4c", 0.3013, 0, 0.403]], "relaxed_in": "r²SCAN", "before_relaxation": {"source": "a calculated one from the Open Quantum Materials Database", "space_group": "Amm2", "cell": {"a": 7.758, "b": 4.446, "c": 11.936}, "sites": [["Ba", "2a", 0, 0, 0], ["Ca", "2b", 0.5, 0, 0.127], ["Pt", "2a", 0, 0, 0.2742], ["Pt", "2b", 0.5, 0, 0.8548], ["Sn", "4c", 0.2078, 0, 0.7123], ["Sn", "4c", 0.3022, 0, 0.4093]]}}, "notes_on_the_results": {"notes": ["No lower state came from starting with parallel or opposed spins."]}, "run_times": {"relaxation_and_ground_state": ["The learned potential PET-MAD, first guess at the structure, which DFT may not use (8 atoms): 14 s on 4 vCPUs (AMD EPYC).", "Our DFT code, r²SCAN single point, 7 runs (8 atoms): from 15 s (192 k-points, light settings) to 37 s (480 k-points) on 4 vCPUs (Intel Xeon), summing to 2.8 min.", "Our DFT code, r²SCAN single point, 4 runs (16 atoms, 96 k-points, spin-polarised, light settings): 15 to 28 s each on 16 vCPUs (Intel Xeon), summing to 93 s.", "Our DFT code, r²SCAN relaxation, 2 runs (8 atoms): 26 s (480 k-points, 5 steps) and 29 s (225 k-points, 6 steps) on 16 vCPUs (Intel Xeon).", "Our DFT code, r²SCAN single point with band energies (8 atoms, 240 k-points, bands at 208 k-points): 26 s on 16 vCPUs (Intel Xeon).", "Our DFT code, r²SCAN single point with density of states (8 atoms, 96 k-points, 768-point k-mesh for the density of states): 25 s on 4 vCPUs (Intel Xeon).", "Our DFT code, r²SCAN+SOC single point with density of states (8 atoms, 96 k-points, 768-point k-mesh for the density of states): 29 s on 16 vCPUs (AMD EPYC).", "Together these used 68 vCPU-minutes."]}}